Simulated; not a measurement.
{"formula": "ScCu3Si2", "space_group": "Immm", "property": "electric field gradients and quadrupole couplings", "method": {"name": "r²SCAN", "program": "dft", "known_error": "In our tests on 74 crystals, 83 quadrupole couplings of various elements lay typically 10% from the measured ones, and within 25% four times in five, though small ones can be far off."}, "notes": ["The gradients are for atoms at rest. Vzz is the tensor's principal value of largest size. A coupling is the size of eQVzz/h, for the isotope's tabulated quadrupole moment Q (Stone, IAEA, INDC(NDS)-0833, 2021). A site's number counts its element's sites in the structure's order."], "caution": "Some of these results are doubtful; see the notes after them.", "structure": {"cell": {"a": 3.954, "b": 7.013, "c": 12.179}, "sites": [["Sc", "4i", 0, 0, 0.1338], ["Cu", "4g", 0, 0.3324, 0], ["Cu", "8l", 0, 0.2032, 0.3216], ["Si", "4h", 0, 0.3351, 0.5], ["Si", "4j", 0.5, 0, 0.3144]], "relaxed_in": "r²SCAN", "starting_structure": "a calculated one from the Alexandria database"}, "values": {"sites": {"Sc": {"Vzz_1e21_V_per_m2": -2.16, "asymmetry": 0.43, "isotope": "45Sc", "quadrupole_coupling_size_MHz": 11.5, "highest_NQR_line_MHz": 2.42}, "Cu1": {"Vzz_1e21_V_per_m2": -3.49, "asymmetry": 0.34, "Vzz_axis": "along b (towards a neighbouring Cu)", "isotope": "63Cu", "quadrupole_coupling_size_MHz": 18.6, "highest_NQR_line_MHz": 9.47}, "Cu2": {"Vzz_1e21_V_per_m2": -1.9, "asymmetry": 0.31, "Vzz_axis": "towards a neighbouring Si", "isotope": "63Cu", "quadrupole_coupling_size_MHz": 10.1, "highest_NQR_line_MHz": 5.13}, "Si1": {"Vzz_1e21_V_per_m2": 1.5, "asymmetry": 0.09}, "Si2": {"Vzz_1e21_V_per_m2": 2.4, "asymmetry": 0.92}}}, "ground_state": {"method": "r²SCAN", "program": "dft", "energy_above_hull_meV_per_atom": 78, "magnetic_order": "none"}, "notes_on_the_results": {"notes": ["By Löwdin's projections, Cu1's d orbitals hold 9.71 electrons, and dxy + dx²−y² − (dxz + dyz)/2 − dz² is +0.02, with z along the axis of Vzz; Cu2's d orbitals hold 9.70 electrons, and dxy + dx²−y² − (dxz + dyz)/2 − dz² is +0.01, with z along the axis of Vzz. These counts move charge from anions to cations, so they compare only between sites with like neighbours, and to about 0.03 electron. A positive imbalance makes Vzz more positive, but uneven p orbitals, which aren't counted, often outweigh it.", "At Sc, Si1 and Si2, a coarser mesh of k-points may change the gradient by up to a quarter, or by 0.04 × 10²¹ V/m² where it is small.", "Where the asymmetry is near 1, Vzz's sign and axis say little."]}, "run_times": {"this_property": ["r²SCAN single point with electric field gradients, 2 runs (12 atoms): 8 s (540 k-points) and 19 s (1,152 k-points) on 16 vCPUs.", "r²SCAN single point (12 atoms, 540 k-points): 13 s on 16 vCPUs (AMD EPYC).", "Together these used 11 vCPU-minutes."]}}